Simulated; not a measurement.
{"formula": "SmNiGa2", "space_group": "Cmmm", "property": "relaxed structure and formation energy", "method": {"name": "r²SCAN", "program": "our DFT code", "known_error": "On compounds of trivalent lanthanides with 4f in the core in our tests, it missed measured volumes by 1.5% and five formation enthalpies by 0.1 eV per atom on average. Its competing phases and elements may have used one too. Put on one zero, their energies agreed within 0.13 meV per atom in nine of ten, but about one magnetic run in fifty ended in another state."}, "notes": ["A learned potential took the relaxation's first steps, and DFT finished it. No distortion of lower symmetry was looked for, except any that an order of spins or orbitals brings, so the crystal may be unstable against one.", "The hull is built from a list of measured and predicted phases of these elements, in the same method. Most of those were relaxed by a learned potential and then loosely by DFT, which in a few left the potential's cell as it was.", "The states at the Fermi level are averaged over about 0.1 eV.", "A label such as Ga1 counts that element's sites, in the structure's order.", "Sm is calculated as trivalent, with its 4f electrons held in the core, so their moment and levels are left out. Its PAW file is pslibrary's, regenerated with an added f projector that was set by agreement with VASP.", "Holding 4f in the core leaves false steps in formation energy from one lanthanide to the next. The energy above the hull mostly cancels these steps. A frozen 4f shell overstates the lanthanides' contraction. In our r²SCAN tests against measured cells, insulators' volumes were typically 2% too large with Pr or Nd and 1 to 2% too small with Dy to Tm, against 0.5% too large with Y, La or Lu."], "caution": "Some of these results are doubtful; see the notes after them.", "structure": {"cell": {"a": 4.137, "b": 17.349, "c": 4.1}, "sites": [["Sm", "4i", 0, 0.358, 0], ["Ni", "4j", 0, 0.0733, 0.5], ["Ga", "2a", 0, 0, 0], ["Ga", "2c", 0.5, 0, 0.5], ["Ga", "4j", 0, 0.2093, 0.5]], "relaxed_in": "r²SCAN", "before_relaxation": {"source": "a calculated one from the Materials Project", "space_group": "Cmmm", "cell": {"a": 4.14, "b": 17.324, "c": 4.107}, "sites": [["Sm", "4i", 0, 0.358, 0], ["Ni", "4j", 0, 0.0731, 0.5], ["Ga", "2a", 0, 0, 0], ["Ga", "2c", 0.5, 0, 0.5], ["Ga", "4j", 0, 0.2094, 0.5]]}}, "values": {"formation_energy_eV_per_atom": -0.707, "energy_above_hull_meV_per_atom": 0, "band_gap_eV": 0.0, "states_at_fermi_level_per_eV_per_atom": 0.51, "unenhanced_sommerfeld_coefficient_mJ_per_K2_per_mol_of_atoms": 1.2, "density_g_per_cm3": 7.87, "volume_Å3_per_atom": 18.39, "magnetic_order_without_4f_moments": "none", "dimensions_of_bonding": 3, "is_polar": false, "nearest_neighbours_Å": {"Ni–Ga": 2.36, "Sm–Ga": 3.14}, "neighbours": {"Sm": "10 Ga at 3.14 to 3.29 Å and 4 Ni at 3.15 Å", "Ni": "5 Ga (1 at 2.36, 2 at 2.41 and 2 at 2.43 Å), 1 Ni at 2.55 Å and 4 Sm at 3.15 Å", "Ga1": "4 Ni at 2.41 Å, 4 Ga at 2.91 Å and 4 Sm at 3.22 Å", "Ga2": "4 Ni at 2.43 Å, 4 Ga at 2.91 Å and 4 Sm at 3.20 Å", "Ga3": "1 Ni at 2.36 Å, 2 Ga at 2.50 Å and 6 Sm (4 at 3.14 and 2 at 3.29 Å)"}, "lowest_mixture_of_other_formulas": [{"formula": "SmGa2", "space_group": "P6/mmm", "share_of_atoms": 0.5, "formation_energy_eV_per_atom": -0.811, "structure_is_from": "the Materials Project"}, {"formula": "SmNi3Ga2", "space_group": "P-62m", "share_of_atoms": 0.5, "formation_energy_eV_per_atom": -0.549, "structure_is_from": "the Materials Project"}], "energy_above_that_mixture_meV_per_atom": -27}, "notes_on_the_results": {"notes": ["The formation energy is relative to rhombohedral Sm, ferromagnetic fcc Ni and α-Ga.", "Learned potentials relaxed some other structures of this formula and put them higher, and DFT didn't calculate them, so one may still be lower. The nearest is in space group Cmcm, and is estimated to lie about 25 meV per atom higher.", "The relaxed crystal is itself among the listed phases, one from the Materials Project, and the Materials Project or the COD lists a sample in its space group.", "No lower state came from starting with parallel or opposed spins."]}, "run_times": {"relaxation_and_ground_state": ["Our DFT code, r²SCAN single point, 9 runs (8 atoms): from 9 s (280 k-points, light settings) to 31 s (576 k-points) on 4 vCPUs, summing to 2.9 min.", "Our DFT code, r²SCAN single point, 4 runs (16 atoms, spin-polarised, light settings): from 15 s (120 k-points) to 19 s (144 k-points) on 16 vCPUs (AMD EPYC), summing to 69 s.", "Our DFT code, r²SCAN relaxation, 2 runs (8 atoms): 8 s (270 k-points, 5 steps) and 17 s (576 k-points, 4 steps) on 16 vCPUs (AMD EPYC).", "Our DFT code, r²SCAN single point with band energies (8 atoms, 320 k-points, bands at 258 k-points): 17 s on 16 vCPUs (AMD EPYC).", "Together these used 41 vCPU-minutes."]}}